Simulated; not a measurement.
{"property": "core-level binding energies and their shifts (XPS)", "surface": "bare amorphous InGaZnO₄", "species": "AcOH (acetic acid), after a reaction on the surface. It is split into C2H3O2 (bonded to the surface's In and Zn) and H (bonded to the surface's O). Within the adsorbate 1 O–H bond opened.", "structure_from": "r²SCAN+rVV10 in our DFT code relaxed it, after a search with a learned potential. That search was for the whole adsorbate and met this product on the way, so other products may lie lower, and the barrier to it wasn't calculated. In that functional it lies at -2.43 eV from the clean slab and the free adsorbate.", "slab": "The slab was cut from a glass that the learned potential PET-MAD-S 1.6 quenched from the melt, and that r²SCAN+rVV10 relaxed to zero stress. Its lower part is held, and carries three split water molecules. That potential placed the water, and annealed the slab, and r²SCAN+rVV10 then chose among several forms. Here its cell has 53 O, 12 Zn, 12 In, 12 Ga, 10 H and 2 C in all, on 1.16 nm², which makes 0.86 of the added species per nm². This is one patch of 1.2 nm² of one glass, whose sites differ from each other and from other patches'.", "definition": "A binding energy is the energy that takes one electron out of that atom's core shell, with the other electrons relaxed and the nuclei held, as in the main line of an X-ray photoelectron spectrum (XPS). It counts from the clean face's vacuum level, with the substrate's own lines held where they are on the clean face, as spectra are aligned in practice. A measured spectrum counts from the sample's Fermi level, and so lies several eV lower, so it's the distances between the lines here, the substrate's included, that compare with one. A shift is this line less the other, so that a positive one is a higher binding energy. Its initial-state part is the change in the depth of the shell's Kohn–Sham level without a hole, and its final-state part is the rest, which is negative where the hole is better screened. Satellites, multiplets and vibrations are left out.", "method": "Plane-wave PAW DFT in VASP 6.6.1, in r²SCAN, HSE06 and PBEsol, all on that one structure, with a cutoff of 450 eV, real-space projectors, Gaussian smearing of 0.05 eV, the Γ point, and the Coulomb kernel cut off across the vacuum. The PAW files are O, Zn, In_d, Ga_d, H and C. Each energy is the difference of two self-consistent total energies, with and without the hole (ΔSCF). The hole is spherical and has no spin, and the rest of the core is frozen. The runs have no spin. The electron leaves the slab. Our own classical correction turns the thin slab, with a hole in every cell, into a thick solid with one hole. It treats the hole as a charge in a layered dielectric (after Komsa and Pasquarello, Phys. Rev. Lett. 110, 095505, 2013), whose permittivity is the slab's own answer to a field in r²SCAN. With a hole the bands' fillings are held, with few or no empty bands, so VASP's warnings of too few bands and of their order are expected. The energy is minimised until a step gains under 3 meV, or for at most 16 steps (twice, if those still gain over 30), in PBEsol from the ground state's orbitals, and then in each other functional from the last one's. That aims at the state which grows out of the ground state, though where the hole pulls an empty level down, electrons can drift into it. Charges are Bader's, from critic2, and count the hole's own. They're only a rough guide to a shift, since a hole makes its atom's basin swell, and the border between two atoms of one element moves easily. So a species' gain of Bader electrons overstates what the hole draws from the slab, most of all where its atom is bonded to the surface. A bond here is a distance within about 0.4 Å of the sum of two covalent radii.", "scale": "The calculation gives only differences, so each functional is made to match one measured line of each element, which no shift depends on: O 1s at 539.9 eV in H2O gas (as given by Ozaki et al., 2016); C 1s at 290.84 eV in CH4 gas (as given by Wang and Chong, 2025); Zn 2p3/2 at 1021.8 eV from the Fermi level in zinc (as given by the X-Ray Data Booklet), with HSE06 made to match r²SCAN on ZnMe2 gas instead; In 3d5/2 at 443.9 eV from the Fermi level in indium (as given by the X-Ray Data Booklet), with HSE06 made to match r²SCAN on InMe3 gas instead; Ga 2p3/2 at 1116.4 eV from the Fermi level in gallium (as given by the X-Ray Data Booklet), with HSE06 made to match r²SCAN on GaMe3 gas instead. ", "known_errors": "Our lab check was on OH, water and small molecules on oxides, half of them on TiO₂. r²SCAN missed 14 measured shifts between two lines of one element in one sample by 0.30 eV on average, or 11% of their mean size (HSE06 by 0.31 eV and PBEsol by 0.29 eV), and by 1.1 at most, and had the right sign in 14 of the 14 of 0.2 eV or more. It missed 4 distances between lines of unlike elements by 0.34 eV on average, or 0.16% (HSE06 by 0.26 eV and PBEsol by 0.53 eV), and by 0.5 at most. That met our own marks. It had no case like this one, with such a species on this sort of substrate, so these values' errors may be larger. The scale of Zn, In and Ga is set in a metallic crystal, and carries over to other materials less well. On such scales r²SCAN's binding energies of gases were off from measurements by -0.1 to +0.1 eV for Sn, -1.2 to -0.3 eV for Ti, -1.1 to -0.3 eV for Cr, +0.3 to +0.4 eV for Fe and +0.2 to +0.9 eV for Co (at most 0.3%), and no other element was tested. A distance between such a line and another element's has that error too, and shifts between like compounds should be surer. On the molecules by which we chose the PAW files, r²SCAN's shifts differed on average from those of all-electron PySCF, whose whole core relaxes, by 0.03 eV for O (2%; 8 molecules; 0.05 eV in the final-state part alone), 0.05 eV for C (1%; 10 molecules; 0.03 eV in the final-state part alone), 0.14 eV for Zn (6%; 3 molecules; 0.29 eV in the final-state part alone), 0.04 eV for In (2%; 3 molecules; 0.08 eV in the final-state part alone) and 0.04 eV for Ga (2%; 4 molecules; 0.29 eV in the final-state part alone). In tests on a few insulators and semiconductors, a line moved by 0.03 eV on average and 0.16 at most with the holes twice as far apart, at the same coverage (21 holes, in PBEsol); by 0.03 eV on average and 0.10 at most with a thicker slab (9 holes, in PBEsol); by 0.01 eV on average and 0.08 at most with a finer k-mesh (15 holes, in PBEsol); by 0.03 eV on average and 0.13 at most with a cutoff of 600 eV and exact projectors (9 holes, in r²SCAN). Between our thin slabs of one compound, the distance of the substrate's own lines from each other varies by up to about 0.4 eV (0.7 in SrTiO₃). No shift of a surface species from a free molecule was checked against measurements, and such a one also has the error of the face's vacuum level. The lines are for this coverage, and include the field of the species in the other cells. In three PBEsol tests outside metals, a quarter of the coverage moved a line by 0.14 to 0.37 eV, or 14 to 27% of the species' change to the vacuum level. A line also depends on its structure: bonds 0.02 Å shorter moved one molecule's Hf 4f by 0.22 eV.", "substrate": {"about": "Its own lines are of a hole on one atom near the clean slab's middle, which is only 5 Å under its outermost atoms, moved by their initial-state shifts to the mean of that element's atoms there.", "binding_energy_eV": {"In 3d5/2": {"r²SCAN": 450.38, "HSE06": 450.5, "PBEsol": 450.19}, "Ga 2p3/2": {"r²SCAN": 1123.01, "HSE06": 1123.15, "PBEsol": 1122.76}, "Zn 2p3/2": {"r²SCAN": 1027.16, "HSE06": 1027.3, "PBEsol": 1027.0}, "O 1s": {"r²SCAN": 536.04, "HSE06": 536.05, "PBEsol": 536.09}}, "standard_deviation_of_those_atoms'_levels_in_r²SCAN_eV": {"In": 0.25, "Ga": 0.2, "Zn": 0.23, "O": 0.27}, "electronic_permittivity_in_the_slab's_middle_in_r²SCAN": 4.2, "change_of_the_vacuum_level_from_the_clean_face's_in_r²SCAN_eV": -0.87}, "lines": [{"line": "O 1s", "atom": "O1", "which_is": "O in C2H3O2, bonded to C, and to Zn of the surface", "atoms_like_it_with_itself": 1, "bond_lengths_ang": {"C": [1.28], "surface Zn": [2.05]}, "height_over_the_clean_face's_outermost_heavy_atom_ang": -0.1, "binding_energy_eV": {"r²SCAN": 538.04, "HSE06": 538.07, "PBEsol": 537.99}, "shifts": [{"from": "the substrate's own line", "eV": {"r²SCAN": 2.0, "HSE06": 2.03, "PBEsol": 1.9}, "initial-state_part_in_r²SCAN_eV": 1.07, "final-state_part_in_r²SCAN_eV": 0.93}, {"from": "free AcOH's O bonded to C", "eV": {"r²SCAN": -0.15, "HSE06": -0.12, "PBEsol": -0.27}, "initial-state_part_in_r²SCAN_eV": 1.89, "final-state_part_in_r²SCAN_eV": -2.04}], "in_r²SCAN": {"bader_charge_without_and_with_the_hole_e": [-1.25, -0.74], "species'_gain_of_bader_electrons_with_the_hole": 0.23, "correction_for_the_hole's_images_already_included_eV": 2.8}}, {"line": "C 1s", "atom": "C2", "which_is": "C in C2H3O2, bonded to 2 O and C", "atoms_like_it_with_itself": 1, "bond_lengths_ang": {"O": [1.26, 1.28], "C": [1.5]}, "height_over_the_clean_face's_outermost_heavy_atom_ang": 0.5, "doubt": "Its energy was slow to settle, probably as electrons drifted into a level that the hole pulls down. So every functional's value may include some or all of that transfer, and a measured line may be split, or lie higher. ", "binding_energy_eV": {"r²SCAN": 294.73, "HSE06": 295.13, "PBEsol": 294.48}, "shifts": [{"from": "free AcOH's C bonded to 2 O and C", "eV": {"r²SCAN": -0.53, "HSE06": -0.35, "PBEsol": -0.68}, "initial-state_part_in_r²SCAN_eV": 1.47, "final-state_part_in_r²SCAN_eV": -2.0}], "in_r²SCAN": {"bader_charge_without_and_with_the_hole_e": [1.65, 0.46], "species'_gain_of_bader_electrons_with_the_hole": 0.31, "correction_for_the_hole's_images_already_included_eV": 2.82}}, {"line": "O 1s", "atom": "O3", "which_is": "O in C2H3O2, bonded to C, and to In of the surface", "atoms_like_it_with_itself": 1, "bond_lengths_ang": {"C": [1.26], "surface In": [2.21]}, "height_over_the_clean_face's_outermost_heavy_atom_ang": 0.4, "binding_energy_eV": {"r²SCAN": 537.99, "HSE06": 538.02, "PBEsol": 537.91}, "shifts": [{"from": "the substrate's own line", "eV": {"r²SCAN": 1.95, "HSE06": 1.98, "PBEsol": 1.83}, "initial-state_part_in_r²SCAN_eV": 0.78, "final-state_part_in_r²SCAN_eV": 1.17}, {"from": "free AcOH's O bonded to C", "eV": {"r²SCAN": -0.2, "HSE06": -0.17, "PBEsol": -0.35}, "initial-state_part_in_r²SCAN_eV": 1.6, "final-state_part_in_r²SCAN_eV": -1.8}], "in_r²SCAN": {"bader_charge_without_and_with_the_hole_e": [-1.28, -0.73], "species'_gain_of_bader_electrons_with_the_hole": 0.2, "correction_for_the_hole's_images_already_included_eV": 2.86}}, {"line": "C 1s", "atom": "C4", "which_is": "C in C2H3O2, bonded to 3 H and C", "atoms_like_it_with_itself": 1, "bond_lengths_ang": {"H": [1.09, 1.09, 1.1], "C": [1.5]}, "height_over_the_clean_face's_outermost_heavy_atom_ang": 1.5, "binding_energy_eV": {"r²SCAN": 291.18, "HSE06": 291.29, "PBEsol": 291.04}, "shifts": [{"from": "free AcOH's C bonded to 3 H and C", "eV": {"r²SCAN": -0.4, "HSE06": -0.32, "PBEsol": -0.52}, "initial-state_part_in_r²SCAN_eV": 0.85, "final-state_part_in_r²SCAN_eV": -1.25}], "in_r²SCAN": {"bader_charge_without_and_with_the_hole_e": [-0.04, -1.08], "species'_gain_of_bader_electrons_with_the_hole": 0.15, "correction_for_the_hole's_images_already_included_eV": 3.08}}, {"line": "Zn 2p3/2", "atom": "Zn5", "which_is": "surface Zn bonded to 3 O, and to O of the species", "atoms_like_it_with_itself": 1, "bond_lengths_ang": {"O": [1.93, 1.98, 2.03], "species O": [2.05]}, "height_over_the_clean_face's_outermost_heavy_atom_ang": -1.6, "binding_energy_eV": {"r²SCAN": 1027.7, "HSE06": 1027.87, "PBEsol": 1027.52}, "shifts": [{"from": "the substrate's own line", "eV": {"r²SCAN": 0.54, "HSE06": 0.57, "PBEsol": 0.52}, "initial-state_part_in_r²SCAN_eV": 0.29, "final-state_part_in_r²SCAN_eV": 0.25}], "in_r²SCAN": {"bader_charge_without_and_with_the_hole_e": [1.33, 1.91], "correction_for_the_hole's_images_already_included_eV": 2.57}}, {"line": "In 3d5/2", "atom": "In6", "which_is": "surface In bonded to 4 O, and to O of the species", "atoms_like_it_with_itself": 1, "bond_lengths_ang": {"O": [1.98, 2.04, 2.13, 2.43], "species O": [2.21]}, "height_over_the_clean_face's_outermost_heavy_atom_ang": -1.1, "binding_energy_eV": {"r²SCAN": 450.85, "HSE06": 450.96, "PBEsol": 450.67}, "shifts": [{"from": "the substrate's own line", "eV": {"r²SCAN": 0.46, "HSE06": 0.46, "PBEsol": 0.47}, "initial-state_part_in_r²SCAN_eV": 0.24, "final-state_part_in_r²SCAN_eV": 0.22}], "in_r²SCAN": {"bader_charge_without_and_with_the_hole_e": [1.92, 2.37], "correction_for_the_hole's_images_already_included_eV": 2.61}}, {"line": "O 1s", "atom": "O7", "which_is": "surface O bonded to H, Ga and In", "atoms_like_it_with_itself": 1, "bond_lengths_ang": {"H": [0.96], "Ga": [1.87], "In": [2.13]}, "height_over_the_clean_face's_outermost_heavy_atom_ang": 0.0, "binding_energy_eV": {"r²SCAN": 538.64, "HSE06": 538.71, "PBEsol": 538.56}, "shifts": [{"from": "the substrate's own line", "eV": {"r²SCAN": 2.6, "HSE06": 2.66, "PBEsol": 2.47}, "initial-state_part_in_r²SCAN_eV": 1.4, "final-state_part_in_r²SCAN_eV": 1.2}], "in_r²SCAN": {"bader_charge_without_and_with_the_hole_e": [-1.24, -0.8], "correction_for_the_hole's_images_already_included_eV": 2.74}}], "agreement_of_the_functionals": {"shifts_whose_sign_they_agree_on": 9, "shifts_whose_sign_they_disagree_on": 0, "their_mean_span": "0.15 eV, or 16% of the shifts' mean size"}, "clean_face's_top_atoms'_binding_energies_in_r²SCAN_eV": ["Zn bonded to 3 O, 3.0 Å deep: 1027.48", "Zn bonded to 3 O, 1.9 Å deep: 1028.13", "O bonded to Ga and In, 0.0 Å deep: 535.19", "In bonded to 4 O, 1.1 Å deep: 450.23", "O bonded to 2 Ga and Zn, 3.1 Å deep: 536.43", "O bonded to Zn and 2 Ga, 0.9 Å deep: 537.14", "O bonded to Ga, Zn and In, 2.0 Å deep: 536.06", "O bonded to Ga, Zn and In, 2.1 Å deep: 536.50", "O bonded to 3 Ga, 2.8 Å deep: 535.98", "O bonded to 3 Ga, 1.5 Å deep: 537.15", "O bonded to 2 Ga, 0.4 Å deep: 535.70"], "structure": {"about": "In Å, with z along the outward normal. The atoms with lines are numbered, and the rest of the species and the slab's nearest atoms follow.", "cell_ang": [[10.829, 0.0, 0.0], [0.318, 10.751, 0.0], [0.0, 0.0, 24.0]], "atoms": ["O1 0.00 0.00 0.00", "C2 0.99 0.53 0.61", "O3 1.39 1.71 0.44", "C4 1.73 -0.34 1.58", "Zn5 -1.22 0.64 -1.51", "In6 2.17 3.18 -1.02", "O7 0.81 4.43 0.05", "H 2.23 0.26 2.34", "H 2.49 -0.88 1.00", "H 1.06 -1.08 2.03", "H 0.13 3.88 0.44", "Ga 0.25 5.55 -1.34", "O -0.98 2.52 -1.84", "O -3.10 0.37 -2.08", "O 4.07 3.72 -0.85", "O -0.11 -0.75 -2.51", "O 1.75 1.87 -2.52", "O 1.52 4.99 -2.51", "Zn 1.09 8.68 -1.28", "O 2.87 9.19 -1.56", "Zn 1.85 0.01 -2.41", "O -1.64 5.40 -1.46", "O -0.02 7.28 -0.81", "Ga 4.97 3.67 -2.39", "Ga -3.66 -1.35 -1.78", "In 0.11 2.49 -3.74", "Ga -0.66 -1.07 -4.23", "O -0.57 0.73 -4.77", "Ga -2.25 3.82 -2.25"]}, "run_times": ["the ground state of a slab in VASP, in PBEsol and then r²SCAN and then HSE06, with its answer to a field (101 atoms): 1,646 s on 16 vCPUs (AMD EPYC).", "a core hole of a slab in VASP, in PBEsol and then r²SCAN and then HSE06, 7 runs (101 atoms): 785 to 1,379 s each on 16 vCPUs (AMD EPYC)."]}